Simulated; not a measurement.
{"formula": "DyAuSn", "space_group": "P6_3mc", "property": "Bader charges", "method": {"name": "r²SCAN, with Bader's analysis of the density", "program": "our DFT code", "known_error": "In our tests on ten compounds of lanthanides with 4f in the core, our DFT code's charge on the lanthanide was 0.03 to 0.08 e higher than VASP's, and no other element's differed by more."}, "notes": ["A Bader charge is not an oxidation state: in a salt it's usually smaller, and in an alloy it also counts how the atoms share the space.", "Our own script averages the atoms' charges, and gives any maximum of the density on a bond between two like atoms of a non-metal or metalloid to those atoms.", "Electrons between the atoms, as in an electride, count as an atom's unless the density has a maximum there.", "The values leave out spin–orbit coupling.", "The remaining notes are on the crystal's structure and ground state.", "A real form can lie above another if it is made at high pressure or temperature. DFT can also misrank two forms, as r²SCAN puts rutile above anatase, and hcp Co above bcc.", "Dy is calculated as trivalent, with its 4f electrons held in the core, so their moment and levels are left out. Its PAW file is pslibrary's, regenerated with an added f projector that was set by agreement with VASP.", "The ground state's values with spin–orbit coupling are our DFT code's without it, plus the changes that VASP finds in r²SCAN, since our DFT code can't add it with our PAW files that hold 4f electrons in the core."], "values": {"mean_charges_e": {"Dy": 1.61, "Au": -1.35, "Sn": -0.27}, "mean_basin_volumes_Å3": {"Dy": 17.4, "Au": 27.3, "Sn": 25.3}}, "structure": {"cell": {"a": 4.66, "c": 7.454}, "sites": [["Dy", "2a", 0, 0, 0], ["Au", "2b", "1/3", "2/3", 0.1682], ["Sn", "2b", "1/3", "2/3", 0.7737]], "relaxed_in": "r²SCAN", "starting_structure": "a calculated one from the Materials Project"}, "ground_state": {"method": "r²SCAN", "program": "our DFT code", "energy_above_hull_meV_per_atom": 58, "magnetic_order_without_4f_moments": "none"}, "notes_on_the_results": {"notes": ["The remaining notes are on the crystal's structure and ground state.", "The crystal lies 58 meV per atom above another structure of this formula, one built by analogy with a form of HoAuSn, in space group F-43m."]}, "run_times": {"this_property": ["Our DFT code, r²SCAN single point with Bader charges (6 atoms, 847 k-points): 26 s on 4 vCPUs (AMD EPYC)."]}}